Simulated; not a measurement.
{"formula": "Rb2Ac2NpS6", "space_group": "C2/m", "property": "magnetic ground state among collinear orders", "method": {"name": "r²SCAN+rVV10", "program": "dft", "known_error": "On compounds of Ce, Yb and the actinides in our tests, it told rightly whether a magnet has a net moment or is an antiferromagnet in 29 of 41, and gave moments to 30 of 43 that have no magnetic order."}, "notes": ["The moments are spins alone, and a site's is that within a sphere whose radius is about 0.4 of its atom's shortest bond.", "The values with spin–orbit coupling rest on a further run, with no atom moved and the spins started along c. All the others leave it out. A small change in an actinide's spin doesn't show that the coupling matters little.", "A partly filled 5f shell has several states in r²SCAN, and a calculation can end in one that is up to 0.1 eV per atom above the lowest, with another gap and another ranking of the magnetic orders.", "The moments on neptunium are the spins alone, without the orbital moment, which opposes the spin and is usually as large or larger. The real moments on neptunium, and their order, may be quite different, or they may vanish.", "r²SCAN puts the filled 5f levels of neptunium too high and the empty ones too low, so the real gap may be much wider than r²SCAN's.", "With spin–orbit coupling a gap in r²SCAN+rVV10 is usually too narrow, so it needn't be nearer the real one than the gap without."], "caution": "Some of these results are doubtful; see the notes after them.", "structure": {"cell": {"a": 7.511, "b": 12.801, "c": 8.065, "beta": 108.03}, "sites": [["Rb", "4g", 0, 0.1707, 0], ["Ac", "4h", 0, 0.335, 0.5], ["Np", "2c", 0, 0, 0.5], ["S", "4i", 0.2359, 0, 0.3049], ["S", "8j", 0.2182, 0.1558, 0.6942]], "relaxed_in": "r²SCAN+rVV10", "starting_structure": "a calculated one from the Alexandria database"}, "values": {"magnetic_order": "ferromagnetic", "kind_of_order_is_decided_in_this_method": false, "net_moment_μB_per_formula_unit": 3.0, "magnetisation_T": 0.095, "site_moments_μB": {"Np": 2.95}, "with_spin_orbit": {"sizes_of_spin_moments_μB": {"Np": 2.79}, "net_spin_moment_μB_per_formula_unit": 2.87}, "without_it_on_the_same_k_points": {"sizes_of_spin_moments_μB": {"Np": 2.95}, "net_spin_moment_μB_per_formula_unit": 3.0}, "list_of_orders": [{"order": "spins opposed in all of the Np–Np pairs at 7.42 Å and all at 8.06 Å", "energy_meV_per_magnetic_atom": -0.4}, {"order": "spins opposed in all of the Np–Np pairs at 7.42 Å and none at 8.06 Å", "energy_meV_per_magnetic_atom": -0.3}, {"order": "spins opposed in half of the Np–Np pairs at 7.42 Å and all at 8.06 Å", "energy_meV_per_magnetic_atom": -0.3}, {"order": "spins opposed in half of the Np–Np pairs at 7.42 Å and none at 8.06 Å", "energy_meV_per_magnetic_atom": -0.2}, {"order": "parallel spins", "energy_meV_per_magnetic_atom": 0}]}, "ground_state": {"method": "r²SCAN+rVV10", "program": "dft", "energy_above_hull_meV_per_atom": 70}, "notes_on_the_results": {"notes": ["By their coarse meshes of k-points, the list's energies can be several meV off.", "The magnetic order is undecided, since the lowest states are too close to rank with confidence. One of them has opposed spins and no net moment, and the values are for another. The spins lie 7.4 Å or more apart and hardly couple, so they would be paramagnetic at all but the lowest temperatures.", "No state is clearly lower than this one, of those found from seven collinear starts. The list's distances and energies, per Np, are from rougher runs with fewer k-points, on the structure relaxed from parallel spins. With the full k-points, and relaxed only where that promised a gain, the best other state lies 0.2 meV per Np lower. That is so slight that parallel spins are shown by convention. The gap depends on the order: in r²SCAN+rVV10 and on the same k-points, another state, with opposed spins and no net moment, has a gap that is 0.08 eV wider. The list leaves out further states, from −0.1 up."]}}